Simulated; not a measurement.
{"material": "Im-3m Mo(110) on Pm-3m Po(110)", "family": "joints between two conductors", "design": {"substrate": "Po", "film": "Mo", "fit": 1}, "method": "One abrupt interface between two stoichiometric slabs in vacuum, at 0 K, with the film strained to the substrate. Indices are on the axes of each space group's standard setting. Each crystal was relaxed beforehand in r²SCAN+rVV10 in VASP. The learned potential PET-MAD ranked its faces and endings, and with D3 chose the arrangement, and but for magnetic metals and some other magnets set the film's thinning and inner displacements and each slab's far face, which DFT holds as they are. r²SCAN+rVV10 in our DFT code (PAW, 480 eV, dipole correction) relaxed up to 6 Å on each side of the interface, and the same atoms of each slab alone, for up to three pairs of endings. The values are those of the pair with the highest work of separation less the cost of its two cuts, which is the potential's less what the bare slabs gain in DFT.", "check_against_measurements": {"summary": "The works were compared with published values for 30 pairs. The 6 pairs of solid elements, whose values rest on estimated surface energies, were 0.27 J/m² off (root mean square), but the 24 of a metal on a carbide, nitride or boride, mostly measured as liquid drops and then raised by 28% (the median by which the solid metals' calculated surface energies exceed their liquids' measured surface tensions), were 1.3 J/m² too high on average, and their differences hardly beat predicting none (1.15 against 1.26 J/m²). The work functions of 41 faces, nearly all of elements, were 0.31 eV off, and 0.11 eV too low on average. Works between other compounds, and the distance, are unchecked. About a fifth of the library was added after this comparison: most of its magnets, ordered alloys and semimetals, every crystal of over 24 atoms, and those with Pr, Nd or a noble gas.", "properties": {"work of separation": {"bar": "missed, with an error in a change of 1.18 J/m², against a bar of 0.45 and 1.44 for predicting no change", "least_change_taken_as_resolved": "1.45 J/m²"}, "contact potential": {"bar": "missed, with an error in a change of 0.41 eV, against a bar of 0.30 and 0.82 for predicting no change", "least_change_taken_as_resolved": "0.45 eV"}}}, "warnings": ["Nothing tests how far the two crystals would react in time, or whether this interface could be grown. Other faces, endings or oxygen contents can give very different values."], "caution": "Some of these results are doubtful; see the notes after them.", "substrate": {"formula": "Po", "space_group": "Pm-3m", "lattice_lengths_A": [3.315, 3.315, 3.315], "face": "(110)", "cells_in_the_ending": 1, "outer_planes_before_relaxing": "Po, Po at 2.3 Å", "bare_work_function_eV": 4.58}, "film": {"formula": "Mo", "space_group": "Im-3m", "lattice_lengths_A": [3.149, 3.149, 3.149], "face": "(110)", "cells_in_the_ending": 1, "outer_planes_before_relaxing": "Mo, Mo at 2.2 Å", "note": "The lattice lengths are the unstrained crystal's, and the bare levels the strained film's.", "bare_work_function_eV": 4.72}, "fit": "9 cells of Mo(110) on 4 of Po(110), with [1-11] along [1-12], in 62.2 Å² and 74 atoms; the film is strained by −0.7% and −0.7% in the plane and +0.5% along its normal", "values": {"work_of_separation_J_per_m2": 2.64, "shortest_distance_across_A": 2.76, "contact_potential_eV": 0.15}, "standard_errors": {}, "definitions": {"work_of_separation_J_per_m2": "The energy to part the interface into two relaxed slabs, with the film still strained.", "shortest_distance_across_A": "The shortest distance between an atom of the substrate and one of the film.", "contact_potential_eV": "The film's work function less the substrate's, on the bare faces that join."}, "search": ["the learned potential PET-MAD, with D3's dispersion, relaxed 32 placings, and has a work of separation of 2.58 J/m² for this one"], "other_endings": [], "bonding": "shortest distance across 2.76 Å (Mo–Po, the film's atom first); contacts within 1.17 times their covalent radii and 0.7 Å of both atoms' shortest: Mo–Po 22.5 per nm² at 2.76–3.23 Å", "structure": {"cell_A": [[6.63, 4.688, 0.0], [-6.63, 4.688, 0.0], [0.0, 0.0, 38.4]], "symbols": "Po Po Po Po Po Po Po Po Po Po Po Po Po Po Po Po Po Po Po Po Mo Mo Mo Mo Mo Mo Mo Mo Mo Mo Mo Mo Mo Mo Mo Mo Mo Mo Mo Mo Mo Mo Mo Mo Mo Mo Mo Mo Mo Mo Mo Mo Mo Mo Mo Mo Mo Mo Mo Mo Mo Mo Mo Mo Mo Mo Mo Mo Mo Mo Mo Mo Mo Mo", "substrate_atoms": 20, "positions_from_the_learned_potential_A": [[-3.33, 4.68, 7.62], [3.3, 2.34, 9.78], [-3.32, 4.69, 12.09], [-3.26, 6.83, 14.47], [-3.47, 4.11, 17.41], [6.61, 4.68, 7.62], [-0.01, 2.34, 9.78], [0.0, 0.0, 12.09], [-0.01, 2.57, 14.43], [-0.01, 1.24, 17.41], [-0.02, 4.68, 7.62], [-0.01, 7.03, 9.78], [0.0, 4.69, 12.09], [0.06, 7.09, 14.56], [1.19, 5.08, 17.41], [3.3, 4.68, 7.62], [3.3, 7.03, 9.78], [3.32, 4.69, 12.09], [3.29, 6.86, 14.54], [4.33, 3.23, 17.42], [2.17, 2.23, 30.78], [0.7, 2.75, 28.63], [2.17, 2.23, 26.4], [0.71, 2.75, 24.17], [2.18, 2.23, 21.88], [0.7, 2.82, 19.67], [4.39, 3.8, 30.78], [2.91, 4.32, 28.63], [4.38, 3.8, 26.4], [2.91, 4.31, 24.18], [4.39, 3.79, 21.92], [2.91, 4.34, 19.67], [-0.04, 0.67, 30.78], [-1.51, 1.19, 28.63], [-0.04, 0.67, 26.4], [-1.51, 1.19, 24.17], [-0.03, 0.69, 21.92], [-1.53, 1.2, 19.76], [-1.51, 5.88, 30.78], [-2.98, 6.4, 28.63], [-1.51, 5.88, 26.4], [-2.99, 6.4, 24.17], [-1.53, 5.89, 21.97], [-2.98, 6.35, 19.69], [0.7, 7.44, 30.78], [-0.77, 7.96, 28.63], [0.7, 7.44, 26.4], [-0.77, 7.97, 24.17], [0.73, 7.45, 21.93], [-0.76, 7.96, 19.77], [-3.72, 4.32, 30.78], [-5.19, 4.84, 28.63], [-3.72, 4.32, 26.4], [-5.19, 4.84, 24.18], [-3.71, 4.3, 21.93], [-5.2, 4.83, 19.67], [-0.77, 3.27, 30.78], [-2.24, 3.8, 28.63], [-0.77, 3.28, 26.4], [-2.25, 3.79, 24.18], [-0.74, 3.26, 21.96], [-2.21, 3.77, 19.83], [1.44, 4.84, 30.78], [-0.03, 5.36, 28.63], [1.44, 4.84, 26.4], [-0.03, 5.36, 24.18], [1.43, 4.85, 21.93], [-0.07, 5.39, 19.83], [3.65, 6.4, 30.78], [2.18, 6.92, 28.63], [3.65, 6.4, 26.4], [2.18, 6.92, 24.17], [3.63, 6.39, 21.93], [2.17, 6.92, 19.62]], "relaxed_positions_A": [[-3.33, 4.68, 7.62], [3.3, 2.34, 9.78], [-3.32, 4.69, 12.09], [-3.33, 6.95, 14.43], [-3.51, 4.1, 17.54], [6.61, 4.68, 7.62], [-0.01, 2.34, 9.78], [0.0, 0.0, 12.09], [-0.02, 2.46, 14.41], [0.04, 1.23, 17.52], [-0.02, 4.68, 7.62], [-0.01, 7.03, 9.78], [0.0, 4.69, 12.09], [-0.0, 6.99, 14.53], [1.27, 5.06, 17.54], [3.3, 4.68, 7.62], [3.3, 7.03, 9.78], [3.32, 4.69, 12.09], [3.29, 6.93, 14.51], [4.32, 3.23, 17.52], [2.19, 2.24, 30.89], [0.72, 2.76, 28.75], [2.19, 2.24, 26.51], [0.72, 2.77, 24.26], [2.19, 2.24, 21.99], [0.72, 2.82, 19.78], [4.4, 3.8, 30.89], [2.93, 4.32, 28.75], [4.4, 3.8, 26.51], [2.93, 4.32, 24.27], [4.41, 3.78, 22.03], [2.94, 4.31, 19.79], [-0.02, 0.67, 30.89], [-1.49, 1.2, 28.75], [-0.02, 0.68, 26.51], [-1.49, 1.19, 24.27], [-0.02, 0.7, 22.03], [-1.5, 1.21, 19.89], [-1.49, 5.88, 30.89], [-2.96, 6.41, 28.75], [-1.49, 5.89, 26.51], [-2.96, 6.4, 24.26], [-1.51, 5.9, 22.07], [-2.96, 6.35, 19.8], [0.72, 7.45, 30.89], [-0.75, 7.97, 28.75], [0.72, 7.45, 26.51], [-0.75, 7.98, 24.27], [0.75, 7.47, 22.03], [-0.74, 7.96, 19.89], [-3.7, 4.32, 30.89], [-5.17, 4.84, 28.75], [-3.7, 4.32, 26.51], [-5.17, 4.85, 24.27], [-3.69, 4.31, 22.04], [-5.17, 4.86, 19.79], [-0.75, 3.28, 30.89], [-2.22, 3.8, 28.75], [-0.75, 3.28, 26.51], [-2.23, 3.8, 24.27], [-0.73, 3.27, 22.07], [-2.18, 3.76, 19.94], [1.46, 4.84, 30.89], [-0.01, 5.36, 28.75], [1.46, 4.84, 26.51], [-0.02, 5.37, 24.27], [1.45, 4.86, 22.04], [-0.05, 5.41, 19.93], [3.67, 6.4, 30.89], [2.2, 6.93, 28.75], [3.67, 6.41, 26.51], [2.19, 6.93, 24.25], [3.64, 6.39, 22.03], [2.19, 6.92, 19.75]], "largest_force_eV_per_A": 0.062}, "notes_on_the_results": {"warnings": ["The joined cell has rearranged, moving an atom of Po in Po by 1.9 Å, and another search could end elsewhere."]}, "run_times": ["structure search with the learned potential PET-MAD and D3 (74 atoms): 111 s on 16 vCPUs (AMD EPYC).", "r²SCAN+rVV10 relaxation of a slab in our DFT code, 2 runs (20 to 74 atoms): 132 to 782 s each on 16 vCPUs (Intel Xeon).", "r²SCAN+rVV10 single point of a slab in our DFT code, 2 runs (20 to 74 atoms): 101 to 429 s each on 16 vCPUs (Intel Xeon).", "r²SCAN+rVV10 relaxation of a slab in our DFT code (54 atoms): 41 s on 16 vCPUs (AMD EPYC).", "r²SCAN+rVV10 single point of a slab in our DFT code (54 atoms): 59 s on 16 vCPUs (Intel Xeon)."]}